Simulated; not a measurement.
{"formula": "Sr2Cu3Sn5", "space_group": "Ibam", "property": "electric field gradients and quadrupole couplings", "method": {"name": "r²SCAN", "program": "dft", "known_error": "In our tests on 74 crystals, 83 quadrupole couplings of various elements lay typically 10% from the measured ones, and within 25% four times in five, though small ones can be far off."}, "notes": ["The gradients are for atoms at rest. Vzz is the tensor's principal value of largest size. A coupling is the size of eQVzz/h, for the isotope's tabulated quadrupole moment Q (Stone, IAEA, INDC(NDS)-0833, 2021). A site's number counts its element's sites in the structure's order.", "Spin–orbit coupling is left out, which can move the gradients at and beside Sn. In our tests it moved some heavy elements' by next to nothing, and Bi's in Bi₂Se₃ by over half.", "The remaining notes are on the crystal's structure and ground state.", "r²SCAN puts grey tin, the reference for Sn, about 0.1 eV per atom too far below white tin, the metal (against the real difference in Mehl et al., arXiv:2010.07168). So a metal's formation energy can be about 0.1 eV too high for each Sn atom, as our fit to measured intermetallics also finds, with a wide scatter. That changes its energy above the hull only where elemental Sn is a competing phase."], "caution": "Some of these results are doubtful; see the notes after them.", "values": {"sites": {"Sr": {"Vzz_1e21_V_per_m2": 1.94, "asymmetry": 0.22, "isotope": "87Sr", "quadrupole_coupling_size_MHz": 14.3, "highest_NQR_line_MHz": 2.38}, "Cu1": {"Vzz_1e21_V_per_m2": -1.3, "asymmetry": 0.68, "Vzz_axis": "along a", "isotope": "63Cu", "quadrupole_coupling_size_MHz": 6.92, "highest_NQR_line_MHz": 3.72}, "Cu2": {"Vzz_1e21_V_per_m2": -1.53, "asymmetry": 0.28, "Vzz_axis": "at 13° to its shortest bond (to Sn)", "isotope": "63Cu", "quadrupole_coupling_size_MHz": 8.13, "highest_NQR_line_MHz": 4.12}, "Sn1": {"Vzz_1e21_V_per_m2": -17.4, "asymmetry": 0.12}, "Sn2": {"Vzz_1e21_V_per_m2": -15.8, "asymmetry": 0.16}, "Sn3": {"Vzz_1e21_V_per_m2": -15.7, "asymmetry": 0.44}}}, "structure": {"cell": {"a": 11.2, "b": 12.987, "c": 6.521}, "sites": [["Sr", "8j", 0.2477, 0.3686, 0], ["Cu", "4a", 0, 0, 0.25], ["Cu", "8j", 0.1267, 0.6272, 0], ["Sn", "4b", 0.5, 0, 0.25], ["Sn", "8g", 0, 0.2505, 0.25], ["Sn", "8j", 0.1449, 0.1058, 0]], "relaxed_in": "r²SCAN", "starting_structure": "a calculated one from the Alexandria database"}, "ground_state": {"method": "r²SCAN", "program": "dft", "energy_above_hull_meV_per_atom": 29, "magnetic_order": "none"}, "notes_on_the_results": {"notes": ["At Cu1, a coarser mesh of k-points changes the gradient by 11%.", "At Cu2, a coarser mesh of k-points changes the gradient by 9%.", "By Löwdin's projections, Cu1's d orbitals hold 9.76 electrons, and dxy + dx²−y² − (dxz + dyz)/2 − dz² is +0.03, with z along the axis of Vzz; Cu2's d orbitals hold 9.74 electrons, and dxy + dx²−y² − (dxz + dyz)/2 − dz² is 0.00, with z along the axis of Vzz. These counts move charge from anions to cations, so they compare only between sites with like neighbours, and to about 0.03 electron. A positive imbalance makes Vzz more positive, but uneven p orbitals, which aren't counted, often outweigh it.", "At Sr, Sn1, Sn2 and Sn3, a coarser mesh of k-points may change the gradient by up to a quarter, or by 0.04 × 10²¹ V/m² where it is small."]}, "run_times": {"this_property": ["r²SCAN single point with electric field gradients, 2 runs (20 atoms): 48 s (256 k-points) and 49 s (500 k-points) on 16 vCPUs (Intel Xeon).", "r²SCAN single point (20 atoms, 256 k-points): 84 s on 16 vCPUs (Intel Xeon).", "Together these used 48 vCPU-minutes."]}}